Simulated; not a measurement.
{"formula": "MnGe2Te2F2", "space_group": "P-4m2", "property": "orbital make-up of the electronic states", "method": {"name": "r²SCAN, with Löwdin's projections of the states", "program": "our DFT code", "known_error": "In our tests on 61 crystals, our DFT code and VASP agreed within 0.05 eV on a centre and 1 point on a share nine times in ten, but another choice of orbitals often changes a share by 10 to 60% of itself, and typically moves a centre by 0.1 eV, or by 0.3 for an early metal's d and 0.7 for a metal's p."}, "notes": ["Our DFT code projects the states on free atoms' orbitals, made orthogonal by Löwdin's method, and our own script averages over energy, so counts and shares are approximate.", "A shell's centre is the mean energy of the middle 80% of its filled states, over all its element's atoms, and its marks are the means around their 10% and 90% points. Its count includes its share of the bonds, so a formally empty shell has one too.", "What a shell has below the lowest energy that is counted, as in the 2s bands of N, O and F, is left out, so its count can be short.", "Energies are from the valence-band top, and states are counted down to −12 eV, or −17 for Ge 4s and Te 5s. A shell may have gaps between its marks, so its centre is a mean and needn't be a level. Weight in a distant band can pull a mark far out, and the centre too.", "The shares of the highest filled and the lowest empty state are means over any states that are degenerate with them. Those within 0.3 eV can differ, since a flatter band nearby can outweigh that state.", "The rest of the states lies in shells that aren't named, such as most elements' outer s, or in no orbital, as between the atoms. Most metals' empty p shells aren't projected on, so their neighbours' counts and shares take in part of that weight.", "These states are calculated without spin–orbit coupling, which would split Te 5p.", "The remaining notes are on the crystal's structure and ground state.", "r²SCAN can choose the wrong magnetic order, or give one to a crystal that really has none."], "caution": "The crystal's structure or ground state is in some doubt; see the notes after the results.", "values": {"filled_shells": {"Mn 3d": {"electrons_per_atom": 5.4, "centre_eV": -3.59, "lower_mark_eV": -4.3, "upper_mark_eV": -1.7}, "Ge 4s": {"electrons_per_atom": 1.9, "centre_eV": -7.46, "lower_mark_eV": -10.1, "upper_mark_eV": -2.2}, "Ge 4p": {"electrons_per_atom": 1.3, "centre_eV": -4.81, "lower_mark_eV": -9.0, "upper_mark_eV": -1.4}, "Te 5s": {"electrons_per_atom": 1.8, "centre_eV": -11.38, "lower_mark_eV": -12.2, "upper_mark_eV": -8.0}, "Te 5p": {"electrons_per_atom": 4.6, "centre_eV": -2.69, "lower_mark_eV": -5.7, "upper_mark_eV": -1.0}, "F 2p": {"electrons_per_atom": 5.5, "centre_eV": -5.96, "lower_mark_eV": -8.1, "upper_mark_eV": -4.2}}, "shares_within_0.3_eV_of_the_valence_band_top_percent": {"Te 5p": 90, "Mn 3d": 4, "Ge 4p": 3, "F 2p": 1, "the rest": 1}, "shares_within_0.3_eV_of_the_conduction_band_bottom_percent": {"Ge 4p": 61, "Mn 3d": 14, "Te 5p": 5, "Te 5s": 2, "F 2p": 1, "Ge 4s": 1, "the rest": 16}, "shares_of_the_highest_filled_state_percent": {"Te 5p": 96, "Mn 3d": 3, "the rest": 1}, "shares_of_the_lowest_empty_state_percent": {"Ge 4p": 69, "Mn 3d": 15, "Te 5s": 4, "Te 5p": 1, "Ge 4s": 1, "the rest": 11}}, "structure": {"cell": {"a": 3.936, "c": 9.434}, "sites": [["Mn", "1a", 0, 0, 0], ["Ge", "2g", 0, 0.5, 0.3561], ["Te", "2g", 0, 0.5, 0.8032], ["F", "1c", 0.5, 0.5, 0.5], ["F", "1d", 0, 0, 0.5]], "relaxed_in": "r²SCAN", "starting_structure": "a calculated one from the Open Quantum Materials Database"}, "ground_state": {"method": "r²SCAN", "program": "our DFT code", "energy_above_hull_meV_per_atom": 435, "magnetic_order": "antiferromagnetic"}, "notes_on_the_results": {"notes": ["The remaining notes are on the crystal's structure and ground state.", "Without a U, the gap in r²SCAN of a compound with moments on an open d shell can be several times too narrow."]}, "run_times": {"this_property": ["Our DFT code, r²SCAN single point with density of states (14 atoms, 6×6×6 k-mesh, 11×11×11 k-mesh for the density of states, spin-polarised): 90 s on 16 vCPUs (AMD EPYC)."]}}